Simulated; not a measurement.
{"formula": "IrSbS", "space_group": "Pca2_1", "property": "large polarons", "method": {"name": "r²SCAN, by Fröhlich's model and Feynman's solution of it, from the band masses, the Born charges and the vibrations at Γ", "program": "dft", "known_error": "In our tests on six simple semiconductors and halides, the electrons' coupling lay within 20% of the value that follows from measurements in five (listed by Devreese, arXiv:cond-mat/0004497) and was half of it in CuCl (whose measured phonon we took from memory), and holes, edges of d or f bands and compounds of Pb, Bi or Po weren't tested."}, "notes": ["Spin–orbit coupling is left out. Where an edge is made of the levels of Ir or Sb, other than s levels, it can change that carrier's mass severalfold, and the other values change with the mass.", "Masses are in electron masses, at the polar phonons' energy from each band edge, and α is the Fröhlich coupling. The model leaves out short-range forces, which can trap a carrier whatever its α.", "Here k is in the reciprocal vectors of the cell that is given.", "The remaining notes are on the crystal's structure and ground state.", "The gap in r²SCAN is typically 20 to 30% too narrow, by our tests."], "caution": "Some of these results are doubtful; see the notes after them.", "values": {"electron_frohlich_coupling": 0.292, "electron_polaron_binding_meV": 7.6, "electron_polaron_mass_m_e": 0.7, "hole_frohlich_coupling": 0.306, "hole_polaron_binding_meV": 8.0, "hole_polaron_mass_m_e": 0.7, "mean_longitudinal_polar_phonon_meV": 26}, "structure": {"cell": {"a": 6.079, "b": 6.066, "c": 6.079}, "sites": [["Ir", "4a", 0.0093, 0.2347, 0], ["Sb", "4a", 0.1194, 0.6344, 0.1166], ["S", "4a", 0.118, 0.1266, 0.3795]], "relaxed_in": "r²SCAN", "starting_structure": "a calculated one from the Materials Project"}, "ground_state": {"method": "r²SCAN", "program": "dft", "energy_above_hull_meV_per_atom": 0, "magnetic_order": "none"}, "notes_on_the_results": {"notes": ["ε∞ is 14.31 and ε₀ is 18.4, and 1/ε∞ − 1/ε₀, as a mean over directions, is 0.0156. The longitudinal polar modes that screen most lie between 19 and 30 meV.", "Electrons, at Γ: the conductivity mass is 0.66, and α uses ⟨√m⟩² = 0.66. Summed over the polar modes, α is 0.29, and with a mean phonon of 26 meV the length √(ħ/2mω) is 14.9 Å. The polaron is bound by 7.6 meV, and its mass is 0.70.", "Holes, at a point near k = (0.4, 0.4, 0): the conductivity mass is 0.66, and α uses ⟨√m⟩² = 0.73. Summed over the polar modes, α is 0.31, and with a mean phonon of 26 meV the length √(ħ/2mω) is 14.2 Å. The polaron is bound by 8.0 meV, and its mass is 0.70. With the band's anisotropy, the coupling is taken to add to the polaron's mass as α = 0.34 would in a round band. By direction and band, the masses run from about 0.39 to 1.7 or more, so one mass stands for them only roughly. Another valley at a point near k = (0, 0.37, 0.34), 0.06 eV further from the gap, is left out.", "With so narrow a calculated gap, ε∞ and a light band's mass can be far off, and the polarons' values with them."]}, "run_times": {"this_property": ["r²SCAN DFPT Γ-point phonons, permittivity and Born charges with their ground state (12 atoms, 96 k-points, further k-points of its own for the field's response): 91 s on 16 vCPUs (AMD EPYC).", "r²SCAN single point with band energies, 3 runs (12 atoms, 54 k-points): from 14 s (bands at 20 k-points) to 34 s (bands at 56 k-points) on 4 vCPUs (AMD EPYC), summing to 66 s.", "r²SCAN single point with band energies (12 atoms, 54 k-points, bands at 196 k-points): 16 s on 16 vCPUs (AMD EPYC).", "Together these used 33 vCPU-minutes."]}}